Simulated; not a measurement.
{"material": "anatase TiO₂ with 1 Lu for Ti and 1 F for O in 8 formula units, in the lowest arrangement found, stress-free", "wanted": "its permittivity, soft modes and gap, as a capacitor's dielectric", "series": ["anatase TiO₂ with 1 M for Ti and 1 F for O in 8 formula units, in the lowest arrangement found, stress-free: M changes", "anatase TiO₂ with 1 Lu for Ti in 8 formula units, made neutral, in the lowest arrangement found, stress-free: what makes it neutral changes", "anatase TiO₂ with n times 1 Lu for Ti and 1 F for O, in the lowest arrangement found, stress-free: the share changes"], "method": "Plane-wave PAW DFT in VASP 6.6.1 (a patched build, r10), at 0 K and without spin, in a neutral periodic cell, Ti₇LuO₁₅F. It has a cutoff of 600 eV, mostly the GW potentials, a correction for Pulay stress, and 8 k-points, moved a quarter of a step off Γ. The 4f shell of Lu is held in the core. The learned potential PET-MAD relaxed all 5 distinct arrangements of the added and missing atoms. It then searched for distortions from 184 shaken starts, and PBEsol relaxed its lowest minimum. The arrangements had two searches, of which the second and longer favoured symmetric ones, and replaced the first only if PBEsol put it 3 meV per formula unit lower. Each functional relaxed the atoms and the lattice itself, and went on downhill wherever a vibration at Γ was unstable, alone or with a strain, whose stiffness was taken from the learned potential. So only distortions with this cell's period were tried. Force constants are by central differences: along all 69 directions in PBEsol, and along the soft and polar ones (17 in r²SCAN+rVV10 and 18 in the LDA) in the others, with PBEsol's between the rest. Optical permittivities and Born charges are by perturbation theory, which VASP doesn't have for meta-GGAs. So each permittivity that is labelled r²SCAN+rVV10 has that functional's structure and forces, but PBEsol's optical part and Born charges on that structure. For fields of 1 MV/cm, the atoms are relaxed at fixed strain under the field's forces on their zero-field Born charges, with the symmetry that the field leaves. Gaps are on a finer mesh through Γ. A hybrid's is for the r²SCAN+rVV10 structure, as PBEsol's gap there plus the hybrid's change from it on a coarse mesh. The dielectric-dependent hybrid is PBE0 with its share of exact exchange set to 1 over PBEsol's mean optical permittivity there.", "definitions": "Permittivities are relative and at fixed strain, for one domain with classical ions at 0 K, and have no part from moving walls, hopping defects or carriers. a, b and c are the conventional axes of the ideal anatase structure, as this cell deforms them. Where it shears them, values along a, b and c are along the three perpendicular directions that lie nearest to them. A mean is a third of the trace. A numerical range is for every force constant being 0.1 eV/Å² stiffer or softer, and a permittivity is given as over a value where a direction that carries a dipole is too flat to resolve. The permittivity between two fields is the change in electric displacement over the change in field, each applied to the relaxed cell. An axis's soft mode is the lowest transverse vibration that gives at least a tenth of the ions' permittivity along it, or else the one that gives most. Where several give about a tenth, a slight change in the forces can change which that is. A negative frequency is an imaginary one. A polar distortion is one that allows a polarisation which the ions on their ideal sites wouldn't, and may be only a dopant's off-centring. Shifts are from the nearest ideal sites, less the anions' mean shift. Their polarisation has no part from the electrons, and includes that of the atoms that move around a dopant or vacancy, which isn't ferroelectricity. Space groups hold within 0.012 Å, and coordinations are Hoppe's effective ones. A cell's framework is the bonds of the cations on Ti's sites, up to 1.3 times each one's mean length. The cell counts as its phase while it keeps most of the ideal framework's bonds, gains few others, and keeps roughly its shape, so it may be tilted, distorted, or rebuilt around a dopant.", "known_errors": ["Against measurements, where the first method is judged by marks that were set beforehand. In these checks alone, a cell with any polar distortion counts as having a 1/ε of 0, since none of the measured crystals is ferroelectric.", "1/ε of rutile, anatase, SnO₂ and GeO₂ at room temperature, in r²SCAN+rVV10, PBEsol and the LDA: 7 values are off by a mean 27%, 31% and 21%, or with signs −23%, −31% and −19% (mark 20%). That misses.", "1/ε of rutile, titanates and BaZrO₃ under 50 K, in r²SCAN+rVV10, PBEsol and the LDA: 6 values are off by a mean 32%, 49% and 31%, or with signs −27%, −49% and −2.7% (mark 20%). That misses.", "1/ε between undoped oxides or their axes, in r²SCAN+rVV10, PBEsol and the LDA: 20 changes are off by 23%, 24% and 26% of their mean size (mark 50%); the sign is right in 20, 20 and 20 of 20 (mark 80%). That passes. Scored again afterwards, with each polar cell's own permittivity: 20 changes are off by 24%, 26% and 26% of their mean size; the sign is right in 20, 19 and 20 of 20.", "1/ε with doping or alloying, in rutile, perovskites and MgO, where Al in rutile has only a sign, in r²SCAN+rVV10, PBEsol and the LDA: 7 changes are off by 132%, 122% and 136% of their mean size (mark 50%); the sign is right in 8, 5 and 7 of 10 (mark 80%). That misses. Scored again afterwards, with each polar cell's own permittivity: 7 changes are off by 62%, 72% and 63% of their mean size; the sign is right in 8, 6 and 7 of 10.", "SrTiO₃'s permittivity between ±1 MV/cm at room temperature, from a fit that is probably extrapolated, and which of two directions in rutile a field lowers more, in r²SCAN+rVV10, PBEsol and the LDA: 1 value is off by 39%, 54% and 17%, or with signs 39%, 54% and 17% (mark 30%); the sign is right in 1, 1 and 1 of 1 (mark 100%). That misses.", "Undoped oxides' soft modes at room temperature, in r²SCAN+rVV10, PBEsol and the LDA: 11 values are off by a mean 17%, 27% and 15%, or with signs −14%, −27% and −9% (mark 15%). That misses.", "Undoped oxides' lattice constants at room temperature, in r²SCAN+rVV10, PBEsol and the LDA: 12 values are off by a mean 0.2%, 0.3% and 1.2%, or with signs −0.2%, −0.3% and −1.2% (mark 0.5%). That passes.", "Undoped oxides' optical permittivity, which for the first method is PBEsol's on its structure, in r²SCAN+rVV10, PBEsol and the LDA: 7 values are off by a mean 15%, 16% and 15%, or with signs 15%, 16% and 15% (mark 10%). That misses.", "Undoped oxides' gaps, mostly optical ones, in HSE06, the dielectric-dependent hybrid, r²SCAN+rVV10, PBEsol and the LDA: 18 values are off by a mean 8%, 6%, 29%, 42% and 40%, or with signs −2.6%, 3.0%, −29%, −42% and −40% (mark 10%); 11 changes are off by 38%, 20%, 38%, 48% and 43% of their mean size (mark 50%); the sign is right in 10, 11, 10, 9 and 10 of 11 (mark 80%). That passes.", "A ferroelectric cell's permittivity is that of one frozen domain. So a dopant or strain that makes it more polar can lower it here, and yet raise it at room temperature, by bringing the Curie point nearer. No such permittivity has a check against measurements.", "A finer k-mesh moved a soft mode's force constant by up to 0.1 eV/Å² in rutile, anatase and SrTiO₃, which is about 3% of a permittivity of 100, and 30% of one of 1,000. Equivalent axes can differ by as much. Four cases were repeated whole on finer meshes, which moved their gaps by under 1%.", "In the first 63 repeats in Quantum ESPRESSO, with other potentials, PBEsol's 1/ε differed by a median 3%. Soft crystals differed more: KTaO₃'s permittivity was about 330 here and 2,500 there, and BaO's 109 and 75.", "A doped cell is one arrangement, and not an average over them. So the arrangement, and the cell's shape, can decide the sign of a change, and of a trend with the share.", "The learned potential slightly favours polar forms. Of the first 135 cells that were searched again from another seed, two ended lower, by 1 and 4 meV per formula unit. "], "doubts": ["Some of these results are doubtful; see the notes after them."], "static_permittivity_along_a_b_c": {"r²SCAN+rVV10": [43.3, 116, 22.7], "PBEsol": [48.7, 155, 23.9], "LDA": [39.1, 84.8, 22.2]}, "mean_static_permittivity": {"r²SCAN+rVV10": 60.6, "PBEsol": 75.7, "LDA": 48.7}, "optical_permittivity_along_a_b_c": {"PBEsol on the r²SCAN+rVV10 structure": [5.79, 6.23, 5.65], "PBEsol": [5.79, 6.22, 5.65], "LDA": [5.82, 6.26, 5.67]}, "along b (the most polarisable axis in PBEsol)": {"static_permittivity's_numerical_range": {"r²SCAN+rVV10": [104, 149], "PBEsol": [135, 200], "LDA": [78.8, 97.5]}, "permittivity_between_fields_of_±1_MV_per_cm": {"r²SCAN+rVV10": 96.6, "PBEsol": 109, "LDA": 77.8}, "polarisation_gained_in_each_field_uC_per_cm2": {"r²SCAN+rVV10": [8.47, 8.47], "PBEsol": [9.54, 9.54], "LDA": [6.8, 6.8]}, "energy_stored_in_each_field_J_per_cm3": {"r²SCAN+rVV10": [3.83, 3.83], "PBEsol": [4.03, 4.03], "LDA": [3.24, 3.24]}}, "soft_mode_along_a_b_c_per_cm": {"r²SCAN+rVV10": [253, 51, 353], "PBEsol": [126, 53, 341], "LDA": [250, 59, 351]}, "its_share_of_the_ions'_permittivity": {"r²SCAN+rVV10": [0.28, 0.25, 0.54], "PBEsol": [0.14, 0.39, 0.49], "LDA": [0.23, 0.13, 0.14]}, "the_cell's_lowest_and_highest_optical_vibration_per_cm": {"PBEsol": [50, 815]}, "gap_eV": {"r²SCAN+rVV10": 2.51, "PBEsol": 2.12, "LDA": 2.09, "HSE06": 3.68, "dielectric-dependent hybrid": 3.67}, "dielectric-dependent_hybrid's_share_of_exact_exchange": 0.17, "space_group": {"r²SCAN+rVV10": "Cmm2, whose arrangement is itself polar", "PBEsol": "Cmm2, whose arrangement is itself polar", "LDA": "Cmm2, whose arrangement is itself polar"}, "a_b_c_A": {"r²SCAN+rVV10": [3.778, 3.821, 9.889], "PBEsol": [3.777, 3.819, 9.895], "LDA": [3.748, 3.79, 9.804]}, "angles_deg": {"r²SCAN+rVV10": [90.0, 90.0, 90.0], "PBEsol": [90.0, 90.0, 90.0], "LDA": [90.0, 90.0, 90.0]}, "volume_per_formula_unit_A3": {"r²SCAN+rVV10": 35.69, "PBEsol": 35.69, "LDA": 34.81}, "mean_polar_shift_of_Ti_along_a_b_c_A": {"r²SCAN+rVV10": [0.0, 0.0, 0.047], "PBEsol": [0.0, 0.0, 0.046], "LDA": [0.0, 0.0, 0.046]}, "polarisation_of_the_ions'_shifts_by_formal_charges_uC_per_cm2": {"r²SCAN+rVV10": 4.7, "PBEsol": 4.6, "LDA": 4.8}, "what_explains_them_in_r²SCAN+rVV10": {"by_element": {"Ti": {"mean_bond_A": 1.937, "shortest_bond_A": 1.859, "coordination": 5.8, "largest_shift_A": 0.26, "mean_PBEsol_born_charge_along_a_b_c_e": [6.1, 6.45, 5.54]}, "Lu": {"mean_bond_A": 2.161, "shortest_bond_A": 2.08, "coordination": 5.8, "largest_shift_A": 0.03, "mean_PBEsol_born_charge_along_a_b_c_e": [3.54, 4.2, 4.2]}, "O": {"largest_shift_A": 0.33, "mean_PBEsol_born_charge_along_a_b_c_e": [-2.85, -3.23, -2.8]}, "F": {"largest_shift_A": 0.56, "mean_PBEsol_born_charge_along_a_b_c_e": [-3.47, -0.85, -0.94]}}, "framework's_bonds": {"ideal": 48, "lost": 1, "new": 0}, "valence_edge": {"over_the_mean_potential_at_the_oxygen_cores_eV": 122.25, "elements'_shares": {"O": 0.94}}, "conduction_edge": {"over_the_mean_potential_at_the_oxygen_cores_eV": 124.76, "elements'_shares": {"Ti": 0.98}}}, "changes": {"from": "anatase TiO₂, stress-free", "1000 over the mean static permittivity": {"r²SCAN+rVV10": -4.5, "PBEsol": -6.1, "LDA": -1.9, "methods_agree_on_the_sign": "yes"}, "the permittivity between fields of ±1 MV/cm along the most polarisable axis": {"r²SCAN+rVV10": 39.3, "PBEsol": 46.4, "LDA": 24.7, "methods_agree_on_the_sign": "yes"}, "the gap, in eV": {"r²SCAN+rVV10": -0.04, "PBEsol": -0.02, "LDA": -0.02, "HSE06": -0.01, "dielectric-dependent hybrid": 0.17, "methods_agree_on_the_sign": "no"}}, "r²SCAN+rVV10_structure": {"cell_A": [[3.778, 3.821, 0.0], [3.778, -3.821, 0.0], [0.0, 0.0, -9.889]], "fractional_positions": {"Ti": "0.0000 0.5000 0.4992; 0.5000 0.0000 0.4992; 0.2399 0.2399 0.2625; 0.2463 0.7537 0.7391; 0.7537 0.2463 0.7391; 0.7601 0.7601 0.2625; 0.5000 0.5000 0.9757", "Lu": "0.0000 0.0000 0.9989", "O": "0.0000 0.5000 0.2970; 0.0000 0.5000 0.6975; 0.0000 0.0000 0.7724; 0.5000 0.0000 0.2970; 0.2806 0.2806 0.0668; 0.2370 0.2370 0.4596; 0.5000 0.0000 0.6975; 0.0000 0.0000 0.2210; 0.2607 0.7393 0.5364; 0.2594 0.7406 0.9353; 0.5000 0.5000 0.7792; 0.7393 0.2607 0.5364; 0.7194 0.7194 0.0668; 0.7630 0.7630 0.4596; 0.7406 0.2594 0.9353", "F": "0.5000 0.5000 0.2663"}}, "notes_on_the_results": {"doubts": ["In r²SCAN+rVV10 and PBEsol the cell is polar, so its permittivity may be a frozen ferroelectric's, and far from that at room temperature."]}, "run_times": ["a search with the learned potential PET-MAD (24 atoms): 148 s on 16 vCPUs (AMD EPYC).", "a search with the learned potential PET-MAD (24 atoms): 140 s on 32 vCPUs (Intel Xeon).", "PBEsol relaxation in VASP, 2 runs (24 atoms): 133 to 287 s each on 16 vCPUs (AMD EPYC).", "PBEsol forces on displaced atoms in VASP, 2 runs (24 atoms): 1,338 to 1,540 s each on 16 vCPUs (AMD EPYC).", "r²SCAN+rVV10 relaxation in VASP (24 atoms): 846 s on 16 vCPUs (AMD EPYC).", "PBEsol permittivity and Born charges by perturbation theory in VASP, 2 runs (24 atoms): 638 to 1,091 s each on 16 vCPUs (AMD EPYC).", "r²SCAN+rVV10 forces on displaced atoms in VASP, 3 runs (24 atoms): 712 to 1,324 s each on 16 vCPUs (AMD EPYC, Intel Xeon).", "r²SCAN+rVV10 relaxation under constant forces in VASP (24 atoms): 1,152 s on 16 vCPUs (Intel Xeon).", "r²SCAN+rVV10 levels on a fine mesh in VASP (24 atoms): 616 s on 16 vCPUs (AMD EPYC).", "PBEsol relaxation under constant forces in VASP (24 atoms): 331 s on 16 vCPUs (AMD EPYC).", "PBEsol levels on a fine mesh in VASP, 2 runs (24 atoms): 267 to 301 s each on 16 vCPUs (AMD EPYC, Intel Xeon).", "LDA relaxation in VASP (24 atoms): 240 s on 16 vCPUs (AMD EPYC).", "LDA forces on displaced atoms in VASP, 3 runs (24 atoms): 100 to 1,098 s each on 16 vCPUs (AMD EPYC, Intel Xeon).", "LDA permittivity and Born charges by perturbation theory in VASP (24 atoms): 604 s on 16 vCPUs (AMD EPYC).", "LDA relaxation under constant forces in VASP (24 atoms): 220 s on 16 vCPUs (AMD EPYC).", "LDA levels on a fine mesh in VASP (24 atoms): 205 s on 16 vCPUs (AMD EPYC).", "HSE06 single point in VASP (24 atoms): 614 s on 32 vCPUs (AMD EPYC).", "dielectric-dependent hybrid single point in VASP (24 atoms): 1,208 s on 32 vCPUs (AMD EPYC)."]}